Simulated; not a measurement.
{"formula": "Cu6In", "space_group": "R-3", "property": "optical response and colour of a metal", "method": {"name": "r²SCAN", "program": "dft", "known_error": "In our tests on 21 metals, its reflectance near 633 nm missed the measured one by 4 percentage points in the median, but by 19 to 28 in copper, TiN and AuAl₂, and in an earlier test by 38 in VN."}, "notes": ["The spectrum is that of independent particles, without local fields or spin–orbit coupling. The free electrons' damping isn't calculated, but taken as 0.1 eV. The transitions between bands are smeared by 0.1 eV, and their lifetimes, which would smooth peaks and dips, are left out.", "A reflectance is a flat surface's at normal incidence, and the colour is that of its mirror reflection in daylight. They and ε are means over polarisations. The film is free-standing and has that mean ε, and the sunlight is AM1.5G. The sphere is far smaller than the wavelength, and a value for a range is a mean over photon energy.", "r²SCAN puts the filled d bands of Cu too high, so any transitions from them begin too low, in a true metal by some tenths of an eV.", "The lowest plasmon is taken as the first energy at which ε₁ rises through zero with an ε₂ under 2, or under 5 if that zero is sharp. The strongest peak of energy loss can lie far higher. Over 8 eV ε₁ often grazes zero, so the plasmon can be many eV wide, and another zero could have counted. Its energy hasn't been tested against measurement."], "structure": {"cell": {"a": 10.916, "c": 2.637}, "sites": [["Cu", "18f", 0.0562, 0.2512, 0.5959], ["In", "3a", 0, 0, 0]], "relaxed_in": "r²SCAN", "starting_structure": "a guess, made by putting other elements into a known structure and scaling its cell"}, "values": {"unscreened_plasma_energy_of_free_electrons_eV": 7.87, "least_unscreened_plasma_energy_over_polarisations_eV": 7.5, "polarisation_of_plasmon_and_onset": "none, as they are those of the mean ε", "lowest_plasmon_eV": 13.1, "interband_onset_eV": null, "reflectance_percent": {"450 nm": 52, "550 nm": 66, "633 nm": 79, "650 nm": 82}, "permittivity_at_633_nm": {"ε1": -12, "ε2": 6.1}, "interband_ε2": {"0.5 eV": 98, "0.75 eV": 28, "1 eV": 16, "1.25 eV": 9.4, "1.5 eV": 5.7, "2 eV": 5.5, "3 eV": 7.5, "5 eV": 6.7}, "plasmonic_quality_−ε1/ε2_at_633_nm": 2.0, "colour_CIELAB": {"L*": 85, "a*": 5, "b*": 14, "C*": 15}, "sunlight_absorbed_by_an_opaque_piece_percent": 21, "daylight_through_a_10_nm_film_percent": 45, "width_of_hyperbolic_range_eV": 0.0, "absorption_of_a_small_sphere_in_water_um2_per_um3": {"400 to 700 nm": 29, "700 to 1350 nm": 1.4}, "mean_interband_ε2_from_800_to_2500_nm": 23}, "ground_state": {"method": "r²SCAN", "program": "dft", "energy_above_hull_meV_per_atom": 107, "magnetic_order": "none"}, "notes_on_the_results": {"notes": ["The free electrons' plasma energy is 7.87 eV (8.0 across c and 7.5 along c). With the transitions between bands, the lowest plasmon lies at 13.10 eV, where the mean ε₁ rises through zero and ε₂, with the free electrons' part, is 1.1.", "Up to 8 eV, the mean ε₂ of the transitions between bands has a local peak of 8.7 at 3.7 eV. It is already over 1 at 0.3 eV, the lowest energy that is looked at, so no onset is given. A clear window, in which it stays under 1 just above the plasmon, is looked for only where the plasmon lies under 5 eV.", "At 633 nm, depending on the polarisation, it reflects 80% across c and 78% along c, a contrast of 3 points by the unrounded values.", "The absorption of a small sphere of it in water has no strong, clear peak between 0.5 and 5 eV, but rises to 77 μm² per μm³ by 5 eV. The sphere's plasmon needs ε₁ near −3.5 and a small ε₂.", "From 3.36 eV to 3.49 eV, ε₁ is negative for one polarisation and positive for another. But to count as hyperbolic it has to be larger in size than ε₂ in both, and no such range is 0.05 eV wide. Within that stretch it comes nearest at 3.44 eV, where ε is 0.15 + 8.0i across c and −3.2 + 8.7i along c."]}, "run_times": {"this_property": ["r²SCAN single point with independent-particle optics (7 atoms, 640 k-points, 96 bands, k·p interpolation between the k-points): 91 s on 4 vCPUs (AMD EPYC)."]}}